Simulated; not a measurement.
{"formula": "C8H6Cl2CuN2", "space_group": "C2/m", "property": "band gap and magnetic moments under pressure", "method": {"name": "r²SCAN+rVV10, from cells of slightly less and more volume with the shape and atoms relaxed, at 0 K", "program": "dft", "known_error": "In our tests of r²SCAN on nine mostly stiff crystals without moments, the gap's dE/d ln V was on average 1.0 eV from the measured one and its dE/dP 7 meV per GPa, though a soft crystal's error per GPa can be many times that, and those tests say nothing of a magnet's slopes."}, "notes": ["Its molecules, chains or layers are only weakly bound to one another, so the modulus, and any slope per GPa, is rough.", "The remaining notes are on the crystal's structure and ground state.", "r²SCAN binds monovalent Cu in halides too weakly against divalent Cu and the metal, by 0.3 to 0.5 eV for each Cu atom in our tests against measurement. So it makes the real CuCl, CuBr and CuI unstable, and halides with less Cu too stable.", "Without a U, the gap in r²SCAN+rVV10 of a compound with moments on an open d shell can be several times too narrow.", "r²SCAN+rVV10 can choose the wrong magnetic order, or give one to a crystal that really has none."], "caution": "Some of these results are doubtful; see the notes after them.", "structure": {"cell": {"a": 12.676, "b": 6.903, "c": 9.74, "beta": 106.98}, "sites": [["Cu", "4i", 0.0436, 0, 0.3444], ["C", "8j", 0.0241, 0.3961, 0.7785], ["C", "8j", 0.0896, 0.2974, 0.8993], ["C", "8j", 0.1097, 0.3981, 0.4388], ["C", "8j", 0.151, 0.3982, 0.0167], ["N", "8j", 0.0423, 0.2969, 0.3351], ["H", "8j", 0.0878, 0.1408, 0.9001], ["H", "8j", 0.1643, 0.3211, 0.5285], ["H", "8j", 0.1981, 0.3203, 0.1113], ["Cl", "4i", 0.1314, 0, 0.6287], ["Cl", "4i", 0.1843, 0, 0.2479]], "relaxed_in": "r²SCAN+rVV10", "starting_structure": "a measured one from the Crystallography Open Database"}, "values": {"gap_slope_with_pressure_meV_per_GPa": -25.0, "gap_slope_with_log_volume_eV": 0.43, "least_direct_gap_slope_with_log_volume_eV": 0.26, "log_moment_slope_with_log_volume": 0.13, "hydrostatic_bulk_modulus_GPa": 17.3}, "ground_state": {"method": "r²SCAN+rVV10", "program": "dft", "energy_above_hull_meV_per_atom": 249, "band_gap_eV": 1.44, "magnetic_order": "antiferromagnetic"}, "notes_on_the_results": {"notes": ["With 2% less and more volume (steps of 0.02 in ln V), and the shape and atoms relaxed, in the same magnetic order, the pressure changes by +0.38 and −0.31 GPa, which is a bulk modulus of 17.3 GPa. Each 1% of volume changes a by 0.78%, b by 0.04% and c by 0.18%, and the angles too.", "The r²SCAN+rVV10 gap changes by −9 meV when squeezed and by +8 meV when stretched, so dE/d ln V is 0.43 eV and dE/dP is −25.0 meV per GPa.", "The least direct gap changes by −6 meV when squeezed and by +4 meV when stretched, so its dE/d ln V is 0.26 eV and its dE/dP is −15.0 meV per GPa.", "The integral of the spin density's size, which is 0.06 μB per atom, changes by −0.28% when squeezed and by +0.24% when stretched, so d ln m/d ln V is 0.13.", "A slope of under 1 eV in the volume is within the method's error, so even its sign is unsure."]}, "run_times": {"this_property": ["r²SCAN+rVV10 relaxation in a fixed cell, 11 runs (76 atoms, 48 k-points, spin-polarised): from 64 s (2 steps) to 2.5 min (8 steps) on 16 vCPUs (AMD EPYC), summing to 20 min.", "r²SCAN+rVV10 single point with band energies, 3 runs (76 atoms, 48 k-points, spin-polarised): from 67 s (bands at 47 k-points) to 98 s (bands at 48 k-points) on 16 vCPUs (AMD EPYC), summing to 4.3 min.", "Together these used 6.4 vCPU-hours."]}}